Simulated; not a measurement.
{"formula": "C6H16Cl4CoN2", "space_group": "C2/c", "property": "electric field gradients and quadrupole couplings", "method": {"name": "r²SCAN+rVV10", "program": "dft", "known_error": "In our tests on 74 crystals, none a known magnet or with a U, 83 quadrupole couplings lay typically 10% from the measured ones, but small ones can be far off, and in four salts with nearly degenerate d orbitals Fe's Mössbauer splittings were mostly 1.6 to 3 times too large."}, "notes": ["The gradients are for atoms at rest. Vzz is the tensor's principal value of largest size. A coupling is the size of eQVzz/h, for the isotope's tabulated quadrupole moment Q (Stone, IAEA, INDC(NDS)-0833, 2021). A site's number counts its element's sites in the structure's order.", "The gradients are those of the magnetic state, whose order, uneven filling of the orbitals or slight distortion can give a site a gradient or an asymmetry that the structure's symmetry forbids. Where it makes a site's atoms differ, the largest is given. An NQR line leaves out the hyperfine field of that order, which would split it.", "Our tests had no ²H, and no ¹⁴N in a molecule. Where water or a CH₃, NH₃ or NH₄ group turns, a measured coupling is an average, and can be far smaller.", "The remaining notes are on the crystal's structure and ground state.", "Without a U, the gap in r²SCAN+rVV10 of a compound with moments on an open d shell can be several times too narrow.", "r²SCAN+rVV10 can choose the wrong magnetic order, or give one to a crystal that really has none."], "caution": "Some of these results are doubtful; see the notes after them.", "values": {"sites": {"N": {"Vzz_1e21_V_per_m2": -1.89, "asymmetry": 0.96, "isotope": "14N", "quadrupole_coupling_size_MHz": 0.935, "highest_NQR_line_MHz": 0.927}, "H1": {"Vzz_1e21_V_per_m2": 2.49, "asymmetry": 0.03, "isotope": "2H", "quadrupole_coupling_size_MHz": 0.172, "highest_NQR_line_MHz": 0.131}, "H2": {"Vzz_1e21_V_per_m2": 2.79, "asymmetry": 0.02, "isotope": "2H", "quadrupole_coupling_size_MHz": 0.193, "highest_NQR_line_MHz": 0.146}, "H3": {"Vzz_1e21_V_per_m2": 2.72, "asymmetry": 0.03, "isotope": "2H", "quadrupole_coupling_size_MHz": 0.188, "highest_NQR_line_MHz": 0.143}, "H4": {"Vzz_1e21_V_per_m2": 2.73, "asymmetry": 0.03, "isotope": "2H", "quadrupole_coupling_size_MHz": 0.188, "highest_NQR_line_MHz": 0.143}, "H5": {"Vzz_1e21_V_per_m2": 2.57, "asymmetry": 0.05, "isotope": "2H", "quadrupole_coupling_size_MHz": 0.177, "highest_NQR_line_MHz": 0.135}, "H6": {"Vzz_1e21_V_per_m2": 2.64, "asymmetry": 0.07, "isotope": "2H", "quadrupole_coupling_size_MHz": 0.182, "highest_NQR_line_MHz": 0.14}, "H7": {"Vzz_1e21_V_per_m2": 2.78, "asymmetry": 0.06, "isotope": "2H", "quadrupole_coupling_size_MHz": 0.192, "highest_NQR_line_MHz": 0.147}, "H8": {"Vzz_1e21_V_per_m2": 2.54, "asymmetry": 0.07, "isotope": "2H", "quadrupole_coupling_size_MHz": 0.175, "highest_NQR_line_MHz": 0.135}, "Co": {"Vzz_1e21_V_per_m2": -1.93, "asymmetry": 0.29, "isotope": "59Co", "quadrupole_coupling_size_MHz": 19.6, "highest_NQR_line_MHz": 4.16}, "C1": {"Vzz_1e21_V_per_m2": 1.29, "asymmetry": 0.19}, "C2": {"Vzz_1e21_V_per_m2": 3.7, "asymmetry": 0.29}, "C3": {"Vzz_1e21_V_per_m2": 3.78, "asymmetry": 0.33}, "Cl1": {"Vzz_1e21_V_per_m2": 8.26, "asymmetry": 0.34, "Vzz_axis": "towards a neighbouring Co", "isotope": "35Cl", "quadrupole_coupling_size_MHz": 16.3, "highest_NQR_line_MHz": 8.32}, "Cl2": {"Vzz_1e21_V_per_m2": 8.0, "asymmetry": 0.29, "Vzz_axis": "towards a neighbouring Co", "isotope": "35Cl", "quadrupole_coupling_size_MHz": 15.8, "highest_NQR_line_MHz": 8.0}}}, "structure": {"cell": {"a": 7.554, "b": 11.671, "c": 13.8, "beta": 95.82}, "sites": [["N", "8f", 0.0761, 0.0127, 0.4105], ["H", "8f", 0.0278, 0.0106, 0.6412], ["H", "8f", 0.0486, 0.2905, 0.0706], ["H", "8f", 0.0768, 0.2259, 0.3442], ["H", "8f", 0.1517, 0.1886, 0.1535], ["H", "8f", 0.1443, 0.1416, 0.5118], ["H", "8f", 0.1488, 0.1595, 0.9282], ["H", "8f", 0.1847, 0.0335, 0.3741], ["H", "8f", 0.2464, 0.0654, 0.0206], ["Co", "4e", 0, 0.5289, 0.25], ["C", "8f", 0.0285, 0.2106, 0.1088], ["C", "8f", 0.0253, 0.1172, 0.4644], ["C", "8f", 0.1242, 0.0871, 0.9749], ["Cl", "8f", 0.0509, 0.3673, 0.6182], ["Cl", "8f", 0.2467, 0.418, 0.2769]], "relaxed_in": "r²SCAN+rVV10", "starting_structure": "a measured one from the Crystallography Open Database"}, "ground_state": {"method": "r²SCAN+rVV10", "program": "dft", "energy_above_hull_meV_per_atom": 73, "magnetic_order": "ferromagnetic", "kind_of_order_is_decided_in_this_method": false}, "notes_on_the_results": {"notes": ["By Löwdin's projections, Cl1's p orbital along the axis of Vzz holds 1.80 electrons, and the two across it 1.93 each on average; Cl2's p orbital along the axis of Vzz holds 1.79 electrons, and the two across it 1.93 each on average. These counts move charge from anions to cations, so they compare only between sites with like neighbours, and to about 0.03 electron. In our tests an imbalance of under 0.2 electron followed the gradient poorly.", "Where the asymmetry is near 1, Vzz's sign and axis say little.", "The remaining notes are on the crystal's structure and ground state.", "The magnetic order is undecided, since the lowest states are too close to rank with confidence."]}, "run_times": {"this_property": ["r²SCAN+rVV10 single point with electric field gradients (58 atoms, 108 k-points, spin-polarised): 91 s on 16 vCPUs (Intel Xeon).", "r²SCAN+rVV10 single point (58 atoms, 108 k-points, spin-polarised): 1.7 min on 16 vCPUs (Intel Xeon).", "Together these used 52 vCPU-minutes."]}}